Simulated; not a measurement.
{"formula": "Ba6Mg11F34", "space_group": "P-1", "property": "lattice thermal conductivity", "of": {"temperature_K": 300}, "method": {"name": "the phonons' Boltzmann equation with three-phonon, four-phonon and isotope scattering, and wave-like tunnelling between branches, on forces from r²SCAN", "program": "The DFT code, phono3py 4.13 and FourPhonon 1.3, with our own scripts for the force constants", "known_error": "In our test of r²SCAN near 300 K on 44 crystals that are bonded in three dimensions, it lay typically 13% above single crystals' measured values and 50% above polycrystals', and one in ten was off by a factor of 2."}, "notes": ["The conductivity is a mean over directions, for the perfect lattice as it is at 0 K, whether or not that survives to this temperature.", "The force constants were fitted to the forces in 142 randomly displaced supercells, with Born charges found by perturbation theory with r²SCAN.", "The strongest bonds set the cubic forces' share, which says little of a loosely held atom.", "The carriers' medians are weighted by the heat that each mode carries, and that of the free path needn't be the product of the other two. These medians follow whichever modes still carry the heat, so more scattering can raise them.", "Branches are counted from the lowest at each wavevector.", "The phonons' mesh has 125 wavevectors, and a listed mode's share of the heat is that of all its equivalent wavevectors together. The modes nearest Γ also stand for the longer waves that the mesh misses, so their shares, and those of the lowest frequencies, depend on the mesh.", "Tunnelling between branches is in the conductivity, and is left out of the shares of the heat and of the medians.", "An element's sites are numbered in the order in which the structure lists them.", "Wavevectors q are in the reciprocal axes of the conventional cell.", "The remaining notes are on the crystal's structure and ground state.", "The gap of a halide in r²SCAN is typically 25 to 35% too narrow, by our tests."], "structure": {"cell": {"a": 7.495, "b": 9.895, "c": 10.016, "alpha": 81.48, "beta": 72.27, "gamma": 71.82}, "sites": [["Ba", "2i", 0.212, 0.6358, 0.8444], ["Ba", "2i", 0.3257, 0.3454, 0.5314], ["Ba", "2i", 0.3615, 0.0959, 0.2305], ["Mg", "1a", 0, 0, 0], ["Mg", "2i", 0.1071, 0.7504, 0.5103], ["Mg", "2i", 0.1836, 0.4877, 0.2076], ["Mg", "2i", 0.1905, 0.0043, 0.6848], ["Mg", "2i", 0.2696, 0.2549, 0.8918], ["Mg", "2i", 0.3036, 0.7525, 0.1997], ["F", "2i", 0.0512, 0.371, 0.3601], ["F", "2i", 0.0554, 0.8641, 0.6704], ["F", "2i", 0.0603, 0.8926, 0.174], ["F", "2i", 0.0729, 0.4016, 0.8172], ["F", "2i", 0.1164, 0.1445, 0.0257], ["F", "2i", 0.1424, 0.1367, 0.5258], ["F", "2i", 0.156, 0.6266, 0.3492], ["F", "2i", 0.1999, 0.3719, 0.0569], ["F", "2i", 0.2401, 0.8968, 0.8666], ["F", "2i", 0.2648, 0.8539, 0.3647], ["F", "2i", 0.3072, 0.62, 0.0754], ["F", "2i", 0.3209, 0.1349, 0.7346], ["F", "2i", 0.3283, 0.6127, 0.5662], ["F", "2i", 0.42, 0.3602, 0.245], ["F", "2i", 0.4429, 0.3681, 0.7693], ["F", "2i", 0.4443, 0.882, 0.5967], ["F", "2i", 0.4785, 0.8619, 0.0719]], "relaxed_in": "r²SCAN", "starting_structure": "a measured one from the Crystallography Open Database"}, "values": {"conductivity_W_per_m_K": 1.8, "conductivity_by_axis_W_per_m_K": {"a": 1.8, "b": 1.8, "c": 1.8}, "principal_conductivities_W_per_m_K": [1.7, 1.7, 1.9], "isotopically_pure_conductivity_W_per_m_K": 1.8, "conductivity_in_100_nm_grains_W_per_m_K": 1.5, "conductivity_by_axis_within_one_100_nm_grain_W_per_m_K": {"a": 1.6, "b": 1.5, "c": 1.5}, "frequency_below_which_heat_is_carried_in_100_nm_grains_cm-1": {"50%": 45, "90%": 256}, "percent_of_heat_by_the_lowest_three_branches_in_100_nm_grains": 70, "lattice_thermal_diffusivity_mm2_per_s": 0.67, "isochoric_heat_capacity_MJ_per_m3_K": 2.66, "heat_carriers": {"median_free_path_nm": 25, "median_speed_km_per_s": 2.6, "median_lifetime_ps": 7.9, "percent_of_heat_capacity_that_carries_half_the_heat": 0.27}, "frequency_below_which_heat_is_carried_cm-1": {"50%": 40, "90%": 205}, "percent_of_heat_by_frequency_cm-1": {"0 to 50": 68, "50 to 100": 16, "100 to 150": 4, "150 to 200": 3, "200 to 250": 3, "250 to 300": 2, "300 to 350": 2, "over 350": 4}, "percent_of_heat_by_branch": {"1": 27, "2": 29, "3": 21, "4": 2, "5": 0, "6": 0, "7 to 153": 21}, "modes_that_carry_the_most_heat": [{"branch": 3, "at": "q = (0, 1/5, 0)", "equivalent_wavevectors": 2, "frequency_cm-1": 38, "speed_km_per_s": 5.2, "lifetime_ps": 12, "percent_of_heat": 4.8}, {"branch": 3, "at": "q = (0, 0, 1/5)", "equivalent_wavevectors": 2, "frequency_cm-1": 36, "speed_km_per_s": 4.9, "lifetime_ps": 13, "percent_of_heat": 4.4}, {"branch": 2, "at": "q = (0, 0, 1/5)", "equivalent_wavevectors": 2, "frequency_cm-1": 20, "speed_km_per_s": 2.9, "lifetime_ps": 26, "percent_of_heat": 3.3}, {"branch": 1, "at": "q = (0, 0, 1/5)", "equivalent_wavevectors": 2, "frequency_cm-1": 19, "speed_km_per_s": 2.8, "lifetime_ps": 28, "percent_of_heat": 3.2}, {"branch": 2, "at": "q = (0, 1/5, 0)", "equivalent_wavevectors": 2, "frequency_cm-1": 21, "speed_km_per_s": 3.0, "lifetime_ps": 24, "percent_of_heat": 3.2}, {"branch": 3, "at": "q = (1/5, 0, 0)", "equivalent_wavevectors": 2, "frequency_cm-1": 49, "speed_km_per_s": 4.4, "lifetime_ps": 8.0, "percent_of_heat": 2.9}, {"branch": 1, "at": "q = (0, 1/5, 0)", "equivalent_wavevectors": 2, "frequency_cm-1": 20, "speed_km_per_s": 2.7, "lifetime_ps": 24, "percent_of_heat": 2.7}, {"branch": 2, "at": "q = (1/5, 0, 0)", "equivalent_wavevectors": 2, "frequency_cm-1": 27, "speed_km_per_s": 2.7, "lifetime_ps": 17, "percent_of_heat": 2.3}], "heat_capacity_weighted_anharmonic_linewidth_percent_of_frequency": 3.4, "cubic_forces_at_classical_thermal_displacements_percent_of_harmonic": 18, "four_phonon_percent_of_heat_carrying_phonons_scattering": 9, "tunnelling_percent_of_conductivity": 40}, "ground_state": {"method": "r²SCAN", "program": "dft", "energy_above_hull_meV_per_atom": 2, "magnetic_order": "none"}, "notes_on_the_results": {"notes": ["The direction of the lowest principal value lies 24° from the normal to b and c.", "The conductivity would be 7% higher without four-phonon scattering, and unchanged in the relaxation-time approximation.", "Our own correction for the longest sound waves, which phono3py's mesh samples poorly, gives 13% of the conductivity.", "The grains' walls are taken to scatter every phonon. The conductivity in grains includes 0.71 W/(m K) of tunnelling, which was calculated again with the walls' scattering added to the modes' widths. The values by axis within one grain include tunnelling.", "Tunnelling isn't calculated again for the mean values without four-phonon scattering and with one isotope of each element, but is held at 0.71 W/(m K).", "By the fitted force constants, the lowest optical mode at Γ is 60 cm⁻¹, with 84% of its kinetic energy on Ba (51% on Ba2 and 25% on Ba1) and 13% on F; and the lowest mode of the waves that double the cell, at q = (0, 0, 1/2), is 42 cm⁻¹, moving the atoms mostly along a, with 67% of its kinetic energy on Ba (36% on Ba2 and 18% on Ba3) and 24% on F. A mode can be low because its atoms are heavy, so these shares needn't show which atom is held most loosely.", "A separate calculation of its harmonic spectrum, by frozen waves, found no imaginary mode at its own wavevectors."]}, "run_times": {"this_property": ["Drawing of randomly displaced supercells: 16 s on 4 vCPUs (AMD EPYC).", "r²SCAN single point, 13 runs: from 3 s (255 atoms, 1 k-point) to 4 s (255 atoms, 4 k-points) on one H100 GPU, summing to 41 s.", "r²SCAN single point, 72 runs: from 9 s (153 atoms, 1 k-point) to 2.0 min (255 atoms, 4 k-points) on 16 vCPUs, summing to 41 min.", "r²SCAN single point, 61 runs: from 17 s (153 atoms, 1 k-point) to 10 min (255 atoms, 2 k-points) on 4 vCPUs, summing to 1.7 h.", "r²SCAN DFPT permittivity and Born charges with their ground state (51 atoms, 18 k-points, further k-points of its own for the field's response): 62 s on 16 vCPUs (AMD EPYC).", "phono3py and FourPhonon, phonon Boltzmann transport with three-phonon scattering and randomly sampled four-phonon processes, after a fit of force constants to given forces (51 atoms, 125 three-phonon q-points): 2.4 h on 16 vCPUs (Intel Xeon).", "Together these used 56 vCPU-hours and 41 s of an H100."]}}